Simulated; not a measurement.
{"title": "Dissociative adsorption, on bare Al(111): NH₃ dissociates at a bond to H", "sort": "dissociative adsorption", "process": "Steps of this sort occur in chemical vapour and atomic layer deposition. These molecules and this surface are one of many combinations that were calculated for comparison, and need not be a working process.", "equation": "NH₃ → NH₂* + H*", "notation": "A star marks what is bound to the surface.", "surface": "bare Al(111)", "molecules": ["NH₃, ammonia"], "series": [{"series": "on several surfaces: NH₃ dissociates at a bond to H", "what_changes": "the surface", "here": "bare Al(111)"}, {"series": "on bare Al(111): HY dissociates at a bond to H", "what_changes": "the molecule HY", "here": "NH₃"}], "method": {"slab": "The slab was cut from the bulk crystal, with 4 atomic layers. The lowest 2 are held at the bulk's places. The cell has r²SCAN+rVV10's own lattice constants. For this record DFT relaxed all but the 32 held atoms of the slab's 64 (Al₆₄), in a periodic cell of 11.28 by 11.28 Å at 120° (1.10 nm²) that is 22.5 Å high.", "dft": "Plane-wave PAW DFT in our DFT code, with a cutoff of 510 eV (around which the plane waves fade out), a 3×3 mesh of k-points centred on Γ, Gaussian smearing of 0.2 eV and a dipole correction. Each gas is one molecule in a box, at the same cutoff. Structures were converged on r²SCAN+rVV10's own forces, to 0.03 eV/Å unless a doubt says otherwise, by our optimiser, in which a learned potential only chooses the next point. Each energy is then a single point with a search for lower electronic states, magnetic ones included. The values in rev-vdW-DF2 and RPBE are such single points on r²SCAN+rVV10's structures, and not those methods' own minima or saddles. RPBE has no dispersion term, so can put a state that dispersion binds, as it does a large adsorbed molecule, far too high.", "search": "Paths were searched with the potential PET-MAD (PET-MAD-S 1.6, learned from r²SCAN without spin), with D3(BJ) added. From 2 choices of reacting atoms it relaxed 196 poses with the bonds half made, tried to climb from 8 of them to saddles, and drove the bonds from 20 other starts, and found 27 paths, repeats included. The choices were of these sorts: over one Al atom; with the molecule's H brought to an Al atom bonded to nine Al, and its N to an Al atom bonded to nine Al. A second learned potential made 124 further searches for saddles and relaxed 200 poses of the adsorbed gas. 6 of the lowest paths were then tried in DFT. The record gives one that runs downhill from the gas if there is one, and otherwise the lowest, preferring those without side reactions. Each saddle has a negative curvature in DFT, and was followed down on both sides. A lower path, or another reaction altogether, may exist. Any barrier between the gas and the path's start wasn't searched for in DFT.", "zero_point_terms": "They are harmonic, from the vibrations of 5 atoms at and around the reacting bonds, with all the others held. Each is for r²SCAN+rVV10's own states, and needn't suit a method whose value is between others.", "warnings": "The optimiser's points go through the program's interface for dynamics, which can warn of a trajectory's energy whenever the search jumps to an unrelated structure. A real change of electronic state at a given structure shows against its single point, and is then listed as a doubt."}, "known_errors": ["This sort of step missed our check against measurements. Against 10 barriers from the gas to the dissociation of H₂, CH₄ and NH₃ on elemental metals, derived from experiments, r²SCAN+rVV10 was off by 0.34 eV on average (55% of their mean size), and too low in 9. Of 24 differences over 0.3 eV between those cases, r²SCAN+rVV10 had the right sign in 24, and was off by 0.26 eV (35%) on average. Most of the references are for a rigid face, where ours relaxes. That of H₂ on Ru is on the way in from the gas, where ours is a later saddle. No precursor was checked.", "In 97 random steps of this kind, searched with one potential, a second search with twice the tries found a path more than 0.1 eV lower, or one with no barrier, in 16, where barriers averaged 0.9 eV. Three slower ones hadn't ended, and neither search can find a mechanism that wasn't among its routes.", "On our structures, mostly of non-metals, VASP's single points repeated 133 of r²SCAN+rVV10's barriers to 0.008 eV on average (1% of their mean size), and 159 reaction energies to 0.012 eV (1%). A finer k-mesh moved such values by under 0.01 eV on average (under 1%), and by 0.17 eV at most.", "Energies are electronic ones, extrapolated to no smearing, with no zero-point, thermal or entropy terms and no spin–orbit coupling. They hold for this slab and coverage, and the slab's size wasn't varied for this case."], "reacting_bonds": {"site_and_mechanism": "over one Al atom", "bonds_to_break": ["H66–N65"], "pairs_that_the_search_drew_together": ["H66–Al51", "N65–Al51"]}, "outcome": "One saddle was found on the path.", "values": [{"quantity": "barrier", "definition": "The energy of the saddle less that of the path's start.", "eV": {"r²SCAN+rVV10": 1.35, "rev-vdW-DF2": 1.26, "RPBE": 1.37}, "agreement": "The slab's 2 methods with dispersion span 0.09 eV, or 7% of r²SCAN+rVV10's value.", "zero_point_term_to_add_eV": {"r²SCAN+rVV10": -0.26}}, {"quantity": "saddle's energy from the gas", "definition": "The energy of the saddle less that of the reactants apart. It's negative where the saddle lies below the gas's level.", "eV": {"r²SCAN+rVV10": 0.59, "rev-vdW-DF2": 0.55, "RPBE": 1.01}, "agreement": "The slab's 2 methods with dispersion agree on the sign, and span 0.04 eV, or 7% of r²SCAN+rVV10's value. RPBE, without dispersion, has the same sign as r²SCAN+rVV10.", "zero_point_term_to_add_eV": {"r²SCAN+rVV10": -0.16}}, {"quantity": "reverse barrier", "definition": "The energy of the saddle less that of the path's end.", "eV": {"r²SCAN+rVV10": 0.62, "rev-vdW-DF2": 0.6, "RPBE": 0.58}, "agreement": "The slab's 2 methods with dispersion span 0.02 eV, or 3% of r²SCAN+rVV10's value.", "zero_point_term_to_add_eV": {"r²SCAN+rVV10": -0.04}}, {"quantity": "adsorption energy", "definition": "The energy of the path's start less that of the reactants apart. It's negative where the gas binds, before it reacts. Only places near the reacting sites were searched.", "eV": {"r²SCAN+rVV10": -0.77, "rev-vdW-DF2": -0.71, "RPBE": -0.36}, "agreement": "The slab's 2 methods with dispersion agree on the sign, and span 0.06 eV, or 8% of r²SCAN+rVV10's value. RPBE, without dispersion, has the same sign as r²SCAN+rVV10.", "zero_point_term_to_add_eV": {"r²SCAN+rVV10": 0.1}}, {"quantity": "reaction energy", "definition": "The energy of the path's end less that of the reactants apart. It's negative where the step releases energy. The product is the minimum in which this path ends, and may not be the lowest.", "eV": {"r²SCAN+rVV10": -0.03, "rev-vdW-DF2": -0.05, "RPBE": 0.43}, "agreement": "The slab's 2 methods with dispersion agree on the sign, and span 0.02 eV.", "zero_point_term_to_add_eV": {"r²SCAN+rVV10": -0.13}}, {"quantity": "reaction energy to the lowest product found", "definition": "The same equation's energy, to the lowest product of a separate search over sites and conformers, which a learned potential proposed and DFT relaxed. No path to that product was calculated. This case's series take this value. Its route or site, before it relaxed: with the molecule's H brought to an Al atom bonded to nine Al, and its N to an Al atom bonded to nine Al. In it N65 is bonded to H67, H68, Al63 and Al52; H66 is bonded to Al51.", "eV": {"r²SCAN+rVV10": -0.47, "rev-vdW-DF2": -0.47, "RPBE": 0.11}, "agreement": "The slab's 2 methods with dispersion agree on the sign, and span 0.00 eV, or 0% of r²SCAN+rVV10's value. RPBE, without dispersion, has the opposite sign to r²SCAN+rVV10."}], "rate_constants": {"about": "log₁₀ of rates in s⁻¹ over one saddle at one site, by harmonic transition-state theory. Each takes its method's energies, and r²SCAN+rVV10's quantum vibrations of the atoms that the zero-point terms cover, with those under 50 cm⁻¹ raised to that. The spread is that of the methods with dispersion. It isn't the whole error, since tunnelling, other paths, anharmonic motion and the other atoms' entropy are left out. None is given where a barrier is too low for the theory, or from a molecule that the method binds by under 3kT. They haven't been checked against measurements, and aren't rates of growth or etching.", "tables": [{"of": "From the gas over the saddle. It's for a free site and an ideal gas at 1 Torr, and holds while adsorbed molecules mostly desorb again. None is given where they would mostly fill the site.", "rates": [{"celsius": 100, "log10_per_second": {"r²SCAN+rVV10": -3.2, "rev-vdW-DF2": -2.6, "RPBE": -9.0}, "spread_in_decades": 0.6}, {"celsius": 200, "log10_per_second": {"r²SCAN+rVV10": -1.9, "rev-vdW-DF2": -1.5, "RPBE": -6.5}, "spread_in_decades": 0.4}, {"celsius": 300, "log10_per_second": {"r²SCAN+rVV10": -1.1, "rev-vdW-DF2": -0.7, "RPBE": -4.8}, "spread_in_decades": 0.4}, {"celsius": 400, "log10_per_second": {"r²SCAN+rVV10": -0.4, "rev-vdW-DF2": -0.1, "RPBE": -3.6}, "spread_in_decades": 0.3}]}, {"of": "From the path's start over the saddle. The molecule can desorb instead, so this doesn't rank gases by how readily they react.", "rates": [{"celsius": 100, "log10_per_second": {"r²SCAN+rVV10": -2.6, "rev-vdW-DF2": -1.3, "RPBE": -2.8}, "spread_in_decades": 1.3}, {"celsius": 200, "log10_per_second": {"r²SCAN+rVV10": 0.6, "rev-vdW-DF2": 1.6, "RPBE": 0.4}, "spread_in_decades": 1.0}, {"celsius": 300, "log10_per_second": {"r²SCAN+rVV10": 2.7, "rev-vdW-DF2": 3.5, "RPBE": 2.5}, "spread_in_decades": 0.8}, {"celsius": 400, "log10_per_second": {"r²SCAN+rVV10": 4.2, "rev-vdW-DF2": 4.9, "RPBE": 4.1}, "spread_in_decades": 0.7}]}, {"of": "Backwards from the path's end over the saddle.", "rates": [{"celsius": 100, "log10_per_second": {"r²SCAN+rVV10": 4.1, "rev-vdW-DF2": 4.4, "RPBE": 4.6}, "spread_in_decades": 0.3}, {"celsius": 200, "log10_per_second": {"r²SCAN+rVV10": 5.8, "rev-vdW-DF2": 6.0, "RPBE": 6.2}, "spread_in_decades": 0.2}, {"celsius": 300, "log10_per_second": {"r²SCAN+rVV10": 6.9, "rev-vdW-DF2": 7.1, "RPBE": 7.2}, "spread_in_decades": 0.2}, {"celsius": 400, "log10_per_second": {"r²SCAN+rVV10": 7.7, "rev-vdW-DF2": 7.8, "RPBE": 8.0}, "spread_in_decades": 0.1}]}]}, "states": {"about": "All of these are r²SCAN+rVV10's, unless a key names another method. An atom's number is its place in the cell, and a bonded neighbour is any atom within about 1.3 times the sum of the covalent radii, which at a saddle can be a mere contact. Energies count from the surface before the step, with any arriving gas far away. An imaginary wavenumber is from DFT's curvature along a direction that the optimiser's model gave, so its size is a lower limit. Stiff vibrations are the harmonic ones above 1300 cm⁻¹, of the atoms around the reacting bonds alone. Bader's charges are left out where their basins were doubtful, and on a slab with covalent bonds between like atoms, where their signs can mislead. Löwdin's are on another scale, and are too positive by the electrons that their orbitals miss, as their mean shows. Where a molecule has no bound empty level, its LUMO is a state of its box. The dipole is the whole cell's, and is positive where its positive end is on top.", "in_order": [{"state": "the surface before the step", "is": "a minimum", "bonded_neighbours_Å": {"Al51": "9 Al at 2.82 to 2.83"}, "loewdin_charges_e": {"Al51": 0.05, "mean of all atoms": 0.05}, "work_function_eV": 4.14, "dipole_e_Å": 0.0}, {"state": "the arriving gas", "is": "a molecule of NH₃", "lengths_Å": {"H66–N65": 1.01}, "stiff_vibrations_per_cm": [1669, 1671, 3472, 3592, 3593], "bonded_neighbours_Å": {"N65": "H67 1.01, H66 1.01, H68 1.01", "H66": "N65 1.01"}, "bader_charges_e": {"N65": -1.05, "H66": 0.35}, "loewdin_charges_e": {"N65": -0.82, "H66": 0.33, "mean of all atoms": 0.04}, "homo_lumo_gap_eV": {"r²SCAN+rVV10": 6.23}}, {"state": "the path's start", "is": "a minimum", "energy_eV": -0.77, "lengths_Å": {"H66–N65": 1.02, "H66–Al51": 2.65, "N65–Al51": 2.1}, "stiff_vibrations_per_cm": [1622, 1624, 3401, 3520, 3525], "bonded_neighbours_Å": {"Al51": "N65 2.10, 9 Al at 2.84 to 3.01", "N65": "H66 1.02, H68 1.02, H67 1.02, Al51 2.10", "H66": "N65 1.02"}, "loewdin_charges_e": {"Al51": 0.22, "N65": -0.68, "H66": 0.35, "mean of all atoms": 0.05}, "work_function_eV": 3.32, "dipole_e_Å": 0.51}, {"state": "the saddle", "is": "a saddle", "energy_eV": 0.59, "lengths_Å": {"H66–N65": 1.57, "H66–Al51": 2.13, "N65–Al51": 1.89}, "imaginary_wavenumber_per_cm": 1261, "stiff_vibrations_per_cm": [1529, 3475, 3587], "bonded_neighbours_Å": {"Al51": "N65 1.89, 9 Al at 2.75 to 3.05", "N65": "H68 1.01, H67 1.01, Al51 1.89", "H66": "none"}, "loewdin_charges_e": {"Al51": 0.36, "N65": -0.8, "H66": 0.1, "mean of all atoms": 0.05}, "work_function_eV": 3.79, "dipole_e_Å": 0.22}, {"state": "the path's end", "is": "a minimum", "energy_eV": -0.03, "lengths_Å": {"H66–N65": 2.7, "H66–Al51": 2.0, "N65–Al51": 1.82}, "stiff_vibrations_per_cm": [1545, 3525, 3625], "bonded_neighbours_Å": {"Al51": "N65 1.82, H66 2.00, Al55 2.82, Al56 2.82, Al52 2.86, Al50 2.86, Al63 3.02, Al62 3.02, Al39 3.12", "N65": "H68 1.01, H67 1.01, Al51 1.82", "H66": "Al63 1.82, Al62 1.82, Al51 2.00"}, "loewdin_charges_e": {"Al51": 0.47, "N65": -0.89, "H66": -0.12, "mean of all atoms": 0.05}, "work_function_eV": 3.98, "dipole_e_Å": 0.09, "other_bonds_since_the_reactants": "Al62–H66 and Al63–H66 formed"}]}, "structures": {"about": "Positions in Å of the reacting groups and the atoms that hold them, with the vacuum along +z. The slab is periodic in its plane, so two bonded atoms may be printed a cell apart. The minima and saddles are r²SCAN+rVV10's.", "the path's start": "Al51 2.82 1.63 13.14; Al62 1.40 -0.82 12.88; Al63 -0.01 1.63 12.88; N65 2.83 1.64 15.24; H66 2.02 1.16 15.62; H67 3.66 1.16 15.59; H68 2.83 2.59 15.60", "the saddle": "Al51 2.97 1.71 13.18; Al62 1.36 -0.81 12.91; Al63 -0.02 1.59 12.91; N65 2.53 1.46 15.00; H66 1.36 0.78 14.20; H67 2.98 0.76 15.58; H68 2.15 2.20 15.58", "the path's end": "Al51 2.91 1.68 13.37; Al62 1.41 -0.89 12.88; Al63 -0.06 1.67 12.88; N65 3.21 1.85 15.15; H66 1.21 0.70 13.74; H67 3.61 1.13 15.73; H68 2.80 2.57 15.73"}, "run_times": ["search for the step's paths with the learned potential PET-MAD and D3(BJ) (68 atoms): 1,204 s on 16 vCPUs (Intel Xeon).", "first guesses at the step's saddles with the learned potential PET-MAD and D3(BJ) (68 atoms): 209 s on 16 vCPUs (AMD EPYC).", "searches for saddles and their ends with a learned potential, and not DFT, 3 runs (68 atoms): 15 to 58 s each on one shared H100.", "turning groups about their bonds, with no energies: 2 s on 4 vCPUs (AMD EPYC).", "relaxations with a learned potential, and not DFT, 2 runs (68 atoms): 11 to 27 s each on one shared H100.", "checks of the proposed structures with the learned potential PET-MAD and D3(BJ), 2 runs (68 atoms): 24 to 65 s each on 8 vCPUs (AMD EPYC).", "r²SCAN+rVV10 relaxation in our DFT code, with the learned potential PET-MAD choosing the steps, 7 runs (64 to 68 atoms): 23 to 144 s each on 16 vCPUs (AMD EPYC, Intel Xeon).", "r²SCAN+rVV10 single point in our DFT code, with a search for lower electronic states, 10 runs (64 to 68 atoms): 84 to 182 s each on 16 vCPUs (AMD EPYC, AMD EPYC 9755, Intel Xeon 6975P-C).", "r²SCAN+rVV10 relaxation of a molecule in our DFT code, with the learned potential PET-MAD choosing the steps (4 atoms): 14 s on 8 vCPUs (AMD EPYC).", "r²SCAN+rVV10 single point of a molecule in our DFT code, with a search for lower electronic states (4 atoms): 14 s on 8 vCPUs (AMD EPYC).", "r²SCAN+rVV10 search for saddles and their ends in our DFT code, with the learned potential PET-MAD choosing the steps (68 atoms): 1,629 s on 16 vCPUs (Intel Xeon).", "search for the lowest product with the learned potential PET-MAD and D3(BJ) (68 atoms): 300 s on 16 vCPUs (AMD EPYC).", "rev-vdW-DF2 single point in our DFT code, with a search for lower electronic states, 2 runs (64 to 68 atoms): 49 to 99 s each on 16 vCPUs (AMD EPYC, Intel Xeon 6975P-C).", "RPBE single point in our DFT code, with a search for lower electronic states, 2 runs (64 to 68 atoms): 39 to 95 s each on 16 vCPUs (AMD EPYC, Intel Xeon 6975P-C).", "rev-vdW-DF2 single point of a molecule in our DFT code, with a search for lower electronic states (4 atoms): 11 s on 8 vCPUs (AMD EPYC).", "RPBE single point of a molecule in our DFT code, with a search for lower electronic states (4 atoms): 7 s on 8 vCPUs (AMD EPYC).", "rev-vdW-DF2 single points on 3 structures in our DFT code, with a search for lower electronic states (68 atoms): 185 s on 16 vCPUs (AMD EPYC).", "RPBE single points on 3 structures in our DFT code, with a search for lower electronic states (68 atoms): 194 s on 16 vCPUs (AMD EPYC).", "r²SCAN+rVV10 force constants by finite differences in our DFT code, 4 runs (64 to 68 atoms): 46 to 381 s each on 16 vCPUs (AMD EPYC, Intel Xeon, Intel Xeon 6975P-C).", "r²SCAN+rVV10 force constants by finite differences in our DFT code (4 atoms): 47 s on 8 vCPUs (AMD EPYC)."]}